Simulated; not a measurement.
{"subject": "A step of wet etching: the Si–Br bond of SiH(SiH₃)₂–Br, attacked in water by OH⁻, with 3 further water molecules", "context": "The cluster is a free molecule that stands for one site of silicon after a halogen's etch, with no lattice to hold it. The etchant is met in TMAH, KOH and ammonia baths. Clusters and etchants are crossed systematically, so this needn't be a workable etch, and one step's rate isn't a film's etch rate.", "cluster_smiles": "[SiH3][SiH:1]([SiH3])[Br:2]", "etchant_smiles": "[OH-:3]", "numbered_atoms": "1 is the centre, 2 leaves it, and 3 or an atom like it attacks. Protons on N, O, S and halogens are free to move, so the names are of the starting forms.", "total_charge": -1, "method": {"search": "A learned potential (OrbMol-v2), with a correction for the solvent that we fitted to DFT, searched at random for the complexes, intermediates and saddles, with protons passing directly or by way of the other molecules. It kept only paths on which the named etchant breaks the named bond, though a water may bind the centre too, and which leave the cluster's other bonds whole. So an attack by another of the molecules, on another bond or on a capping group may be faster. Most of that search ran on a quicker network that we taught to copy the potential, which then refined the lowest. All structures are closed shells, so no path by way of radicals, or of the solid's own electrons and holes, was searched.", "structures_and_vibrations": "B3LYP-D4 in PySCF, in a C-PCM continuum of water with SMD's radii (but at least 2 Å for metals), then converged the lowest candidates, followed each saddle downhill to both its ends by relaxations in short steps, and gave the vibrations, by differences of its forces. Its basis is def2-SVP on H to F, and def2-TZVP on heavier atoms without the main groups' f functions, with diffuse functions on N, chalcogens and halogens. Every structure, vibration and energy here is from DFT or beyond. ", "energies": "Final energies are single points by PySCF, in the def2-TZVPD basis with density fitting, in SMD's continuum of water at 25 °C, with SMD18's radii for Br and I and at least 2 Å for each metal. Elements past Kr have def2's scalar-relativistic core potentials, and there is no other relativity, no spin–orbit coupling and no counterpoise correction. The second continuum is C-PCM, with 1.2 times the van der Waals radii (1.32 Å for H, and at least 2.4 Å for metals) and no surface tensions. The values in a vacuum are on the same structures. There most ions with two or more negative charges don't bind their last electrons, which only the basis holds in. CCSD(T) is a composite estimate of its basis limit in a vacuum, with ωB97M-V's solvation energy added: Hartree–Fock in quadruple zeta, MP2's correlation extrapolated from triple and quadruple zeta (both by PySCF), and Psi4's DLPNO-CCSD(T) less its local MP2 in triple zeta, with its normal cut-offs, but for a tight one on pairs and looser ones on triples. The bases are jun-cc-pV(n+d)Z for H, B to F and Al to Cl, cc-pwCVnZ for the d block, and aug-cc-pwCVnZ less its highest diffuse shell for the heavier p block, with core potentials from Cu on. The d block's outer cores and the heavier p block's d shells are correlated, and other cores are frozen. On 14 small reactions of ours, the local approximation was 0.014 eV (0.6% of their mean size) from canonical CCSD(T) on average, and at most 0.04 eV (3%), and bound every complex a little too weakly.", "charges_and_bond_orders": "Charges, Wiberg's bond orders (both in intrinsic atomic orbitals) and frontier levels are ωB97M-V's in SMD. Atoms are numbered by their lines in that point's own structure, and angles are in degrees.", "free_energies": "A free energy adds to each method's energy the zero-point and thermal terms of a rigid rotor and harmonic oscillator, with Grimme's free-rotor entropy for soft modes, at 1 mol/L. Each state is the lowest arrangement that was found for it, with no symmetry number or entropy of conformers, so values are for one bond. Changes of conformer and of hydrogen bonds, the moves of protons away from an intermediate's centre or within the reactants' and products' complexes, and a metal's uptake of water are all taken to be fast.", "barriers_and_rates": "The barrier is the largest rise in free energy along the path, from the separate reactants, their complex, or any intermediate that is reached before that rise's top. B3LYP-D4, with estimated thermal terms, judges which minima off the path are so reached. But where such a minimum seemed deep enough to raise the barrier, and its way in lay within about 30 kJ/mol of that top, ωB97M-V at 25 °C settles it for all methods. Every method's barrier is along the path that is lowest by ωB97M-V, which needn't be its own lowest. Rates are Eyring's, with no tunnelling or recrossing. The continuum is that of pure water at 25 °C at every temperature, which is a rough stand-in for a hot or concentrated bath, and its own entropy is counted in the energy. Bringing molecules together costs a gas's entropy here, so a barrier from the separate reactants probably grows too fast with temperature, by roughly 15 kJ/mol in 100 K, and these rates give no reliable activation energy."}, "known_errors": "These calculations missed their check against measurements, in every method. On 31 measured rates of molecules in water, ωB97M-V's barriers are 13 kJ/mol (17%) off on average, which is over a hundredfold in rate. It orders 49 of 53 clearly different pairs of molecules' rates rightly, but its differences are about as far off as the measured ones are large. Against 19 etch rates of Si, Ge and their compounds, each taken as one site's barrier, it's 27 kJ/mol (30%) off, and orders only 16 of 21 clear pairs rightly, so it doesn't predict selectivities. Its 22 activation energies are 30 kJ/mol (51%) too low on average. No molecule tested an oxidation, fluoride's attack on Si, or any bond of Si or Ge but Si–O, and nothing tested HfO₂, ZrO₂, a low-k film or any III–V compound but AlN. Water's own path also runs in such a bath, so a barrier above water's doesn't mean that this etchant slows the step. In our own tests, three new searches in place of the one, with an earlier and less thorough way of following them up, moved 102 barriers by 4 kJ/mol (6%) on average, 13 of them by over 10, and by at most 26. Converging and vibrating the structures again in a triple-zeta basis on every atom moved 21 smaller cases' barriers by 1.2 kJ/mol (1.4%) on average, and by at most 4. The forces leave out the grid's response. Adding it, on a finer grid, moved 34 structures' free energies by 0.3 kJ/mol on average (0.4% of a typical barrier), and by at most 3.", "separate_reactants": {"about": "The zero of every level is the cluster alone at 1 mol/L, and the etchant together with its waters at 1 mol/L, each in the continuum.", "cluster": {"centre": "Si2", "centre's_charge": 0.34, "centre's_neighbours": [{"atoms": "Si2–Br4", "group": "Br, which leaves", "length_ang": 2.293, "bond_order": 0.87, "charge": -0.33, "hydrogen_bonds_accepted": 0}, {"atoms": "Si2–Si1", "group": "SiH₃", "length_ang": 2.345, "bond_order": 0.98, "charge": 0.41, "angle_from_the_leaving_atom": 106}, {"atoms": "Si2–Si3", "group": "SiH₃", "length_ang": 2.346, "bond_order": 0.98, "charge": 0.41, "angle_from_the_leaving_atom": 106}, {"atoms": "Si2–H8", "group": "H", "length_ang": 1.485, "bond_order": 0.94, "charge": -0.11, "angle_from_the_leaving_atom": 105}], "highest_filled_eV": -9.566, "lowest_empty_eV": 0.53}, "etchant_with_its_waters": {"molecules": "OH⁻ + 3 H₂O", "highest_filled_eV": -9.85}}, "mechanism": "direct: no adduct of the new group was found to lie on the path", "lowest_path_found": [{"point": "the reactants' complex", "molecules": "Si₃H₇Br + OH⁻ + 3 H₂O", "free_energy_at_25_C_kJ_per_mol": {"ωB97M-V": 30.0, "PBE0-D3(BJ)": 30.8, "r²SCAN-D4": 29.7, "LC-ωPBE-D3(BJ)": 31.1, "ωB97M-V in C-PCM": 36.7}, "energy_without_thermal_terms_by_ωB97M-V_kJ_per_mol": -23.0, "centre": "Si2", "centre's_charge": 0.34, "centre's_neighbours": [{"atoms": "Si2–Br4", "group": "Br, which leaves", "length_ang": 2.301, "bond_order": 0.86, "charge": -0.33, "hydrogen_bonds_accepted": 0}, {"atoms": "Si2–Si1", "group": "SiH₃", "length_ang": 2.346, "bond_order": 0.98, "charge": 0.41, "angle_from_the_leaving_atom": 105}, {"atoms": "Si2–Si3", "group": "SiH₃", "length_ang": 2.346, "bond_order": 0.98, "charge": 0.41, "angle_from_the_leaving_atom": 105}, {"atoms": "Si2–H12", "group": "H", "length_ang": 1.482, "bond_order": 0.93, "charge": -0.11, "angle_from_the_leaving_atom": 104}], "imaginary_modes_counted_as_real_per_cm": ["6i"]}, {"point": "held point 1", "what": "No lower saddle was found for this part, in which Si2–O7 forms, Si2–Br4 breaks and H20 moves from O7 to O8. In its place this is the structure relaxed with Si2–O7 held apart, from which DFT falls to the bonded side when it's let go.", "force_left_on_that_bond_eV_per_ang": 0.06, "free_energy_at_25_C_kJ_per_mol": {"ωB97M-V": 34.5, "PBE0-D3(BJ)": 38.0, "r²SCAN-D4": 35.3, "LC-ωPBE-D3(BJ)": 37.5, "ωB97M-V in C-PCM": 37.5}, "energy_without_thermal_terms_by_ωB97M-V_kJ_per_mol": -24.4, "centre": "Si2", "centre's_charge": 0.34, "centre's_neighbours": [{"atoms": "Si2–Br4", "group": "Br, which leaves", "length_ang": 2.308, "bond_order": 0.85, "charge": -0.34, "hydrogen_bonds_accepted": 0}, {"atoms": "Si2–Si1", "group": "SiH₃", "length_ang": 2.349, "bond_order": 0.98, "charge": 0.42, "angle_from_the_leaving_atom": 105}, {"atoms": "Si2–Si3", "group": "SiH₃", "length_ang": 2.349, "bond_order": 0.98, "charge": 0.41, "angle_from_the_leaving_atom": 105}, {"atoms": "Si2–O7", "group": "OH₂", "length_ang": 3.368, "bond_order": 0, "charge": -0.85, "hydrogen_bonds_accepted": 0, "angle_from_the_leaving_atom": 163}, {"atoms": "Si2–H12", "group": "H", "length_ang": 1.482, "bond_order": 0.94, "charge": -0.1, "angle_from_the_leaving_atom": 104}]}, {"point": "the products' complex", "molecules": "Si₃H₈O + Br⁻ + 3 H₂O", "free_energy_at_25_C_kJ_per_mol": {"ωB97M-V": -95.0, "PBE0-D3(BJ)": -86.9, "r²SCAN-D4": -91.8, "LC-ωPBE-D3(BJ)": -86.0, "ωB97M-V in C-PCM": -105.9}, "energy_without_thermal_terms_by_ωB97M-V_kJ_per_mol": -168.4, "centre": "Si2", "centre's_charge": 0.68, "centre's_neighbours": [{"atoms": "Si2–Br4", "group": "Br, which leaves", "length_ang": 4.159, "bond_order": 0, "charge": -0.76, "hydrogen_bonds_accepted": 3}, {"atoms": "Si2–Si1", "group": "SiH₃", "length_ang": 2.354, "bond_order": 0.97, "charge": 0.35}, {"atoms": "Si2–Si3", "group": "SiH₃", "length_ang": 2.353, "bond_order": 0.97, "charge": 0.35}, {"atoms": "Si2–O5", "group": "OH", "length_ang": 1.674, "bond_order": 0.74, "charge": -0.89, "hydrogen_bonds_accepted": 1}, {"atoms": "Si2–H12", "group": "H", "length_ang": 1.491, "bond_order": 0.91, "charge": -0.15}]}], "barrier": {"at_25_C_kJ_per_mol": {"ωB97M-V": 34.5, "PBE0-D3(BJ)": 38.0, "r²SCAN-D4": 35.3, "LC-ωPBE-D3(BJ)": 37.5, "ωB97M-V in C-PCM": 37.5}, "range_over_the_methods_kJ_per_mol": 3.5, "that_range_as_percent_of_ωB97M-V's_barrier": 10, "by_ωB97M-V_it_runs": "from the separate reactants to held point 1", "its_parts_by_ωB97M-V_kJ_per_mol": {"energy_in_a_vacuum": -65.4, "the_continuum": 41.0, "zero_point_energy": 6.6, "thermal_enthalpy": 0.3, "minus_T_times_entropy": 52.0}, "the_same_rise_by_the_structures'_B3LYP-D4_kJ_per_mol": 40.4}, "rates": [{"celsius": 25, "barrier_by_ωB97M-V_kJ_per_mol": 34.5, "log10_of_the_rate_per_second_with_1_mol_per_L_of_etchant": {"ωB97M-V": 6.7, "PBE0-D3(BJ)": 6.1, "r²SCAN-D4": 6.6, "LC-ωPBE-D3(BJ)": 6.2, "ωB97M-V in C-PCM": 6.2}, "log10_of_the_dilute_rate_constant_from_the_separate_reactants_by_ωB97M-V_L_per_mol_s": 6.7}, {"celsius": 80, "barrier_by_ωB97M-V_kJ_per_mol": 44.4, "log10_of_the_rate_per_second_with_1_mol_per_L_of_etchant": {"ωB97M-V": 6.3, "PBE0-D3(BJ)": 5.8, "r²SCAN-D4": 6.2, "LC-ωPBE-D3(BJ)": 5.9, "ωB97M-V in C-PCM": 5.9}}], "net_reaction": {"about": "That bond's reaction with the neutral reagent, between separate molecules in the continuum with no explicit water, each at 1 mol/L but for water, which is pure. Against eight measured equilibria, ωB97M-V's net reactions are 28 kJ/mol (109%) too favourable for the four in which HF replaces a borate's OH, and 6 (47%) off on average for the rest.", "smiles": "O + [SiH3][SiH]([SiH3])Br >> Br + O[SiH]([SiH3])[SiH3]", "free_energy_at_25_C_kJ_per_mol": {"ωB97M-V": 19.3, "PBE0-D3(BJ)": 26.2, "r²SCAN-D4": 17.7, "LC-ωPBE-D3(BJ)": 21.7, "CCSD(T)": 22.3, "ωB97M-V in C-PCM": 12.8}, "energy_without_thermal_terms_by_ωB97M-V_kJ_per_mol": 35.5}, "starts_in_the_search": 10203, "doubts": ["Some of these results are doubtful; see the notes after them."], "series": ["Si–Br, with H or SiH₃ on the centre, in which what changes is the number of SiH₃ groups on the centre", "SiH(SiH₃)₂–Br with each etchant"], "structures_ang": {"the separate cluster": ["Si -1.070 0.109 1.702", "Si 0.748 0.381 0.246", "Si 0.482 -0.657 -1.841", "Br 0.914 2.629 -0.170", "H -1.217 -1.329 2.048", "H -2.302 0.583 1.023", "H -0.848 0.899 2.940", "H 2.032 0.007 0.890", "H 0.410 -2.129 -1.657", "H 1.629 -0.319 -2.721", "H -0.778 -0.173 -2.461"], "the reactants' complex": ["Si -0.679 -1.423 -2.073", "Si 0.982 0.105 -1.434", "Si 0.269 2.318 -1.128", "Br 2.415 0.191 -3.232", "O 1.575 1.406 2.154", "O -0.425 -0.275 2.192", "O 0.378 -2.579 1.253", "O -2.725 0.401 1.161", "H -1.766 -1.492 -1.067", "H -0.078 -2.768 -2.260", "H -1.244 -0.959 -3.367", "H 1.820 -0.391 -0.317", "H -0.381 2.757 -2.391", "H -0.703 2.426 -0.015", "H 1.446 3.185 -0.865", "H 2.267 0.975 1.634", "H -0.596 -0.446 3.129", "H 0.802 0.743 2.158", "H 1.256 -2.420 0.880", "H 0.079 -1.674 1.612", "H -2.867 -0.206 0.421", "H -1.825 0.127 1.553"], "held point 1": ["Si 1.785 1.355 -1.199", "Si -0.324 0.420 -1.640", "Si -2.168 1.499 -0.664", "Br -0.613 0.650 -3.918", "O -1.875 -2.267 1.185", "O 2.221 -2.449 -0.106", "O 0.139 1.096 1.627", "O 0.565 -1.471 1.656", "H 1.628 2.804 -0.916", "H 2.469 0.692 -0.064", "H 2.627 1.201 -2.415", "H -0.358 -1.044 -1.416", "H -2.653 0.769 0.534", "H -3.274 1.555 -1.657", "H -1.802 2.888 -0.288", "H -2.405 -1.457 1.192", "H 1.592 -2.055 0.592", "H 2.926 -1.792 -0.201", "H -0.693 1.222 2.105", "H 0.308 0.091 1.665", "H 0.833 -1.751 2.543", "H -0.926 -1.956 1.383"], "the products' complex": ["Si -2.176 -1.217 -1.105", "Si -1.712 0.398 0.542", "Si -1.329 2.471 -0.503", "Br 2.128 1.823 1.271", "O -0.438 -0.115 1.499", "O 1.112 -2.212 0.371", "O 1.846 -0.172 -1.412", "O 3.299 -1.307 1.945", "H -1.104 -1.253 -2.135", "H -3.456 -0.866 -1.778", "H -2.312 -2.577 -0.519", "H -2.916 0.530 1.411", "H -1.047 3.566 0.459", "H -2.583 2.810 -1.236", "H -0.228 2.390 -1.496", "H 0.355 0.478 1.527", "H 0.493 -1.655 0.886", "H 1.944 0.502 -0.703", "H 1.372 -1.609 -0.362", "H 1.081 0.127 -1.928", "H 2.590 -1.754 1.431", "H 3.082 -0.359 1.834"]}, "notes_on_the_results": {"doubts": ["The highest point of the climb is held point 1, and no saddle, so the barrier is only a rough one."]}, "run_times": ["search by a learned potential (OrbMol-v2) plus a model of solvation, 4 runs (11 to 22 atoms): 17 to 1,266 s each on 16 vCPUs (AMD EPYC).", "convergence of saddles, with the descents to their ends, by B3LYP-D4 in C-PCM water, in PySCF (22 atoms): 467 s on 8 vCPUs (Intel Xeon).", "relaxation of the lowest candidates by B3LYP-D4 in C-PCM water, in PySCF, 2 runs (22 atoms): 276 to 337 s each on 8 vCPUs (AMD EPYC, Intel Xeon).", "vibrations by B3LYP-D4 in C-PCM water, in PySCF, 3 runs (22 atoms): 422 to 561 s each on 16 vCPUs (AMD EPYC, Intel Xeon).", "relaxation of the lowest candidates by B3LYP-D4 in C-PCM water, in PySCF, 5 runs (2 to 12 atoms): 16 to 125 s each on 4 vCPUs (AMD EPYC, Intel Xeon).", "vibrations by B3LYP-D4 in C-PCM water, in PySCF, 5 runs (2 to 12 atoms): 7 to 242 s each on 4 vCPUs (AMD EPYC).", "search by a learned potential (OrbMol-v2) plus a model of solvation, 2 runs (2 to 3 atoms): 10 to 18 s each on 4 vCPUs (AMD EPYC).", "def2-TZVPD single points in PySCF, in four functionals in SMD water, and in ωB97M-V also in C-PCM and a vacuum, 8 runs (2 to 22 atoms): 16 to 614 s each on 4 vCPUs (AMD EPYC, Intel Xeon)."]}